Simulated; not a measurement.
{"material": "amorphous Fe₇₅Co₁₅B₁₀", "nominal_atomic_percent": {"B": 10.0, "Co": 15.0, "Fe": 75.0}, "how_its_cells_were_made": "The learned potential PET-OMat-S 1.0 cooled 4 melts of about 100 atoms (starting temperature 2600 to 2800 K) at 73 to 77 K/ps, with its pressure corrected to DFT's, to 45% of their starting temperature, and then to 300 K in a few ps. VASP, in r²SCAN at one k-point, with collinear spin from a ferromagnetic start, then relaxed each glass's atoms and volume at 0 K. So fast a quench leaves more disorder than a real glass has, and the composition may really crystallise or unmix.", "cell": "Number 2 of 4. One cell's values scatter about the glass's.", "atoms_in_the_cell": {"B": 10, "Co": 16, "Fe": 77}, "structure": {"method": "A learned potential's quench, relaxed in r²SCAN by VASP.", "cubic_cell_side_angstrom": 10.499, "positions_angstrom": {"B": [[6.19, 5.17, 1.31], [8.4, 1.65, 10.45], [6.34, 5.77, 4.32], [5.63, 2.28, 4.88], [10.36, 9.34, 4.17], [1.58, 9.21, 7.67], [9.29, 6.62, 3.28], [8.25, 7.71, 6.89], [0.33, 7.85, 3.3], [4.96, 9.68, 3.32]], "Co": [[2.22, 6.21, 6.19], [3.11, 6.12, 8.72], [4.38, 0.58, 4.61], [6.49, 9.4, 1.95], [1.09, 6.41, 10.01], [0.74, 0.49, 8.31], [2.55, 0.16, 6.35], [3.86, 8.75, 4.9], [8.64, 9.26, 5.58], [5.65, 7.69, 3.59], [10.03, 2.5, 5.11], [0.09, 9.46, 2.01], [8.6, 2.71, 3.07], [6.45, 1.2, 3.32], [0.63, 5.78, 3.09], [1.6, 7.79, 1.59]], "Fe": [[8.79, 10.41, 9.26], [2.55, 6.98, 3.72], [4.79, 3.54, 1.18], [4.45, 6.43, 5.32], [0.98, 4.46, 8.35], [0.43, 3.53, 3.22], [5.04, 8.28, 8.71], [1.12, 2.4, 6.92], [3.14, 6.11, 0.95], [10.42, 0.61, 0.31], [0.57, 8.95, 9.84], [7.38, 3.55, 0.39], [5.27, 5.41, 9.94], [9.45, 5.09, 9.68], [9.36, 6.0, 7.19], [8.34, 0.69, 1.79], [0.58, 4.64, 5.73], [4.69, 9.73, 0.27], [3.3, 8.09, 7.19], [5.09, 5.72, 7.55], [2.02, 2.11, 1.68], [3.32, 1.97, 8.14], [3.79, 8.46, 2.15], [9.84, 2.71, 1.07], [9.03, 4.8, 1.91], [7.3, 9.47, 7.63], [2.64, 4.33, 2.38], [7.34, 6.39, 2.56], [6.61, 0.92, 6.16], [7.45, 1.9, 8.59], [9.09, 1.06, 6.98], [10.22, 7.09, 5.2], [6.52, 9.6, 4.65], [9.73, 2.58, 9.09], [3.2, 4.23, 7.2], [7.6, 2.89, 5.25], [7.32, 4.42, 8.57], [8.61, 0.64, 4.33], [2.08, 1.91, 4.27], [4.18, 0.71, 2.19], [6.85, 8.92, 9.97], [0.39, 0.33, 5.5], [3.79, 1.53, 10.47], [4.78, 10.01, 6.78], [5.5, 0.5, 8.81], [9.11, 7.68, 9.15], [6.03, 7.88, 6.35], [8.71, 9.0, 0.76], [4.72, 5.56, 2.89], [5.86, 3.08, 7.05], [6.27, 1.22, 0.54], [7.84, 7.09, 4.86], [9.98, 9.11, 7.41], [2.13, 9.94, 3.53], [7.61, 6.29, 0.16], [9.91, 6.96, 1.15], [1.43, 8.6, 5.62], [5.21, 4.27, 5.14], [3.78, 2.34, 5.89], [7.13, 5.32, 6.25], [6.59, 3.89, 3.02], [2.82, 4.43, 4.7], [4.25, 2.79, 3.39], [9.13, 3.63, 7.04], [7.03, 6.85, 8.41], [2.22, 10.22, 0.85], [3.0, 8.07, 10.09], [3.0, 4.04, 9.98], [0.95, 7.15, 7.83], [0.86, 4.5, 0.76], [5.31, 3.06, 9.34], [8.9, 4.84, 4.49], [5.5, 7.31, 0.89], [1.49, 2.18, 9.81], [8.59, 8.61, 3.17], [3.06, 10.15, 8.87], [0.11, 1.06, 2.97]]}}, "density": {"method": "The volume that VASP's r²SCAN gave after the learned potential's quench.", "known_error": "Against 31 measured amorphous metals it was 3% high on average, and its root-mean-square error in a change was 9%.", "g_per_cm3": 7.68}}